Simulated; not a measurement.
{"subject": "diamond with B on 1.56% of the C sites (2.8×10²¹ cm⁻³)", "series": ["Dopants on 1.56% of the C sites of diamond (2.8×10²¹ cm⁻³)", "B in diamond"], "host": {"name": "diamond", "space_group": "Fd-3m", "conventional_vectors_ang": {"a": [3.56, 0.0, 0.0], "b": [0.0, 3.56, 0.0], "c": [0.0, 0.0, 3.56]}, "about": "Its lattice was relaxed beforehand in our DFT code, with r²SCAN.", "conduction_edge_at": "0.73 of the way from Γ to X", "valence_edge_at": "Γ"}, "cell": {"about": "One neutral dopant in a periodic cell with the undoped lattice, so the dopants form an ordered array, all of them substitutional, with no pairs, clusters or compensating defects. It doesn't show whether so much can be dissolved, or how much of it would be active in a real sample. In particular, one neutral dopant can't form a negative DX centre by taking another's electron.", "formula": "C63B", "nearest_dopants_apart_ang": 7.1, "vectors_ang": [[7.119, 0.0, 0.0], [0.0, 7.119, 0.0], [0.0, 0.0, 7.119]]}, "structure": {"method": "r²SCAN in VASP 6.6.1 (our patched build), on a k-mesh of 4×4×4, shifted off Γ, with our own optimiser. PBEsol first relaxed 6 starts with no symmetry in a cell of 64 atoms: the dopant on its site, with its neighbours moved out or in, with a bond broken in either of two ways, and shaken. r²SCAN then relaxed the lowest few there, each with the symmetry that it nearly had, and the best once more with no symmetry and a bond stretched. A form with less symmetry is taken only if it's lower by about 0.03 eV. In r²SCAN, a dopant whose valence differs from the replaced atom's began with a moment, and unless one is given lost it, or was lower without it. A hybrid's own relaxation, which wasn't run, might trap a carrier that this leaves free.", "site": "C site, beside 4 C", "point_group": "-43m", "keeps_the_site's_symmetry": true, "dopant's_move_ang": 0.0, "bonds_ang": ["C 1.580", "C 1.580", "C 1.580", "C 1.580"], "the_replaced_atom's_bonds_ang": ["C 1.541", "C 1.541", "C 1.541", "C 1.541"], "atoms_near_the_dopant_ang": ["B 0.000 0.000 0.000", "C -0.912 -0.912 -0.912", "C -0.912 0.912 0.912", "C 0.912 -0.912 0.912", "C 0.912 0.912 -0.912", "C -0.007 1.783 1.783", "C 0.007 1.783 -1.783", "C 0.007 -1.783 1.783", "C -0.007 -1.783 -1.783", "C 1.783 -0.007 1.783", "C 1.783 0.007 -1.783", "C 1.783 1.783 -0.007", "C 1.783 -1.783 0.007", "C -1.783 0.007 1.783", "C -1.783 -0.007 -1.783", "C -1.783 1.783 0.007", "C -1.783 -1.783 -0.007", "C 2.668 -0.889 -0.889", "C 2.668 0.889 0.889", "C -0.889 2.668 -0.889", "C -0.889 -2.668 0.889", "C -0.889 -0.889 2.668", "C -0.889 0.889 -2.668", "C 0.889 2.668 0.889", "C 0.889 -2.668 -0.889", "C 0.889 -0.889 -2.668", "C 0.889 0.889 2.668", "C -2.668 -0.889 0.889", "C -2.668 0.889 -0.889"]}, "lattice_strain": {"method": "r²SCAN in VASP 6.6.1 (our patched build): the doped cell's stress, less the undoped cell's and corrected for the plane waves' cutoff and the forces left on its atoms, over the host's stiffness. This is the strain that would free the cell, to first order, averaged over the dopant's orientations. It includes the free carriers' own effect. The bands below are at the undoped lattice, and the gap's further change is the undoped host's under this strain, in r²SCAN.", "known_error": "Against measured lattices, for 17 dopants in Si, Ge, diamond, GaAs, GaSb and two oxides, the median error in the strain over the dopants' density was 0.25 Å³, or 9%, with every sign right, which passed our check. In those oxides, Nb's in SrTiO₃ was 1% too large, and Sn's in In₂O₃ 37% too small. It has no layered host.", "mean_linear_strain_percent": 0.161, "linear_strain_over_the_dopants'_density_ang3": 0.58, "gap's_further_change_eV": -0.011}, "bands": {"method": "Each method is a self-consistent run in VASP 6.6.1 (our patched build) on the structure above, with a Gaussian smearing of 0.08 eV and no spin–orbit coupling. Our own script unfolds its orbitals by projecting them on the host's Bloch states. A doped cell's band edge is where most of the weight of the host's edge state has gone, so the dopant's own states may lie in the gap beyond it. Where the dopant splits degenerate states, an edge or valley is the mean of those that fold onto one k-point of the cell. Changes are from the same cell with no dopant, and an edge's own shift is against the mean potential at the cores of the host's atoms beyond the dopant's neighbours. A share on an atom is that of the weight within all the atoms' spheres. Carriers count as free where over half of their orbital (or 35%, if that gives a whole number of them) lies on the host's few states nearest the edge, or nearly all on its nearest dozen, and the edge itself holds some. Two filled orbitals that share one such state evenly count as one. The plane waves reach 430 eV, with the PAW files B_GW and C_GW. The undoped host's Fermi surface for that many carriers comes from fine k-meshes of its primitive cell, in the same method, at 0 K, and gives the rigid bands' values. The unfolded band's shift and slope at 4 pairs of k-points then give the values with the dopant, and those with the same carriers in a uniform background in its place. Those points lie away from the array's Bragg planes, on HSE06's surface for the nearest of 0.5, 1, 2 or 3 carriers in the cell. An ordered array also slows an orbital just by mixing in the host's states that it folds nearby, as a random alloy wouldn't. So the slope is divided by that which the same mixture of up to 14 of the nearest would have in the rigid bands. The Fermi level and the edges keep the array's repulsion between those states, except among nearly level ones, whose mean is taken. The optical mass is ne²/ε₀ωp², with ωp unscreened, so a measured plasma edge lies lower by about √ε∞. It has no enhancement by phonons. None of these functionals has the carriers' dynamical screening, which narrows a real doped crystal's gap, and only the hybrid has part of their exchange. The array folds host states near the valence edge onto each other, and the dopant's self-consistent potential mixes them. The scattering potential is the root-mean-square matrix element between those that first become nearly level, about 0.72 eV from the edge and 0.88 Å⁻¹ apart, times the cell's volume. Where a second band is nearly level at the same wavevector, the mean includes the element with it too, which may be zero by symmetry. In the Born approximation the rate of scattering between them goes as its square. It isn't a mobility, and says nothing of scattering between other states. It's left out where the dopant mixes them strongly with further levels.", "known_error": "The masses missed our check against measured plasma energies: for 10 pairs of host and dopant, HSE06's median error was 32%, and the meta-GGAs' 19 to 34%. In HSE06, Mo in In₂O₃ got no mass, and counts as a miss. P in Ge was within 1%, Sn in In₂O₃ about 10% too light, C in GaAs 45% too heavy, and Nb in SrTiO₃ 65% too light. Two labs' masses for Al in ZnO themselves differ by a factor of 1.8. The rise of the absorption edge, or of the Fermi level over the valence edge, missed our check: for 10 donors in oxides and GaN, HSE06's was always above the measured one, by a median of 0.24 eV, or 82%, and the meta-GGAs' by 0.23 to 0.29 eV. It had the right order in 39 of the 41 pairs of one lab's samples that differ by over 0.05 eV. The gap's narrowing by carriers missed our check: for Si in β-Ga₂O₃ and Zn in GaAs, HSE06 gave only about 12% of that inferred from measurements, and the meta-GGAs about 5%. In our tests on F in ZnO and Al in Si, a cutoff of 620 eV with finer grids moved the meta-GGAs' change of gap, Fermi level and mass by at most 1%. For Al in 54 atoms of Si, a finer k-mesh moved HSE06's by 3%, 1% and under 1%. The array's shape matters. For 147 dopants in two shapes of cell, scaled to one concentration, r²SCAN's change of gap differed by a median of 0.012 eV (28% of it), and for one in ten by over 0.04 eV, or more than its own size. Between two shapes of cell, for 120 donors and acceptors in r²SCAN, the dopant's effect on the Fermi level differed by a median of 0.006 eV (2% of its depth), and for one in ten by over 0.04 eV (9%). Its effect on the mass differed by under 4% of the mass for nine in ten.", "HSE06, a screened hybrid": {"k_mesh": "3×3×3, through Γ", "spin": "It was run without spin.", "outcome": "Each dopant gives 1 free hole to the host's valence band, or 2.8×10²¹ cm⁻³.", "undoped_gap_eV": 5.295, "gap_change_eV": -0.209, "conduction_edge": {"shift_eV": 0.13, "weight_kept_percent": 98, "on_the_dopant_percent": 0.9}, "valence_edge": {"shift_eV": 0.34, "weight_kept_percent": 95, "on_the_dopant_percent": 4.1}, "free_holes": {"with_the_dopant": {"fermi_level_below_the_valence_edge_eV": 0.521, "fermi_level_below_the_conduction_edge_eV": 5.607, "optical_mass_in_electron_masses": 0.513, "unscreened_plasma_energy_eV": 2.73}, "undoped_in_a_uniform_background": {"gap_change_eV": -0.054, "fermi_level_below_the_valence_edge_eV": 0.555, "optical_mass_in_electron_masses": 0.503, "unscreened_plasma_energy_eV": 2.76}, "undoped_with_rigid_bands": {"fermi_level_below_the_valence_edge_eV": 0.536, "optical_mass_in_electron_masses": 0.513, "unscreened_plasma_energy_eV": 2.73, "states_at_the_fermi_level_per_eV_cm3": 8.1e+21}}, "band_at_the_fermi_surface": {"slope_over_the_undoped_band's": 1.0, "at_each_pair_of_k_points": [1.01, 1.01, 0.99, 0.99], "with_only_the_seven_nearest_put_down_to_the_array": 0.97, "with_the_array's_own_slowing": 0.94, "weight_kept_percent": 90, "on_the_dopant_percent": 5.4, "mostly_in_its_shell": "p", "on_the_replaced_atom_when_undoped_percent": 1.6}, "scattering_potential_for_holes_eV_ang3": 3.0}, "r²SCAN, a meta-GGA": {"k_mesh": "6×6×6, shifted off Γ", "spin": "It was run without spin.", "outcome": "Each dopant gives 1 free hole to the host's valence band, or 2.8×10²¹ cm⁻³.", "undoped_gap_eV": 4.331, "gap_change_eV": -0.122, "conduction_edge": {"shift_eV": 0.127, "weight_kept_percent": 98, "on_the_dopant_percent": 0.8}, "valence_edge": {"shift_eV": 0.249, "weight_kept_percent": 95, "on_the_dopant_percent": 4.0}, "free_holes": {"with_the_dopant": {"fermi_level_below_the_valence_edge_eV": 0.502, "fermi_level_below_the_conduction_edge_eV": 4.711, "optical_mass_in_electron_masses": 0.526, "unscreened_plasma_energy_eV": 2.7}, "undoped_in_a_uniform_background": {"gap_change_eV": 0.026, "fermi_level_below_the_valence_edge_eV": 0.534, "optical_mass_in_electron_masses": 0.515, "unscreened_plasma_energy_eV": 2.72}, "undoped_with_rigid_bands": {"fermi_level_below_the_valence_edge_eV": 0.534, "optical_mass_in_electron_masses": 0.514, "unscreened_plasma_energy_eV": 2.73, "states_at_the_fermi_level_per_eV_cm3": 8.1e+21}, "rigid_bands'_change_with_spin_orbit_coupling": {"fermi_level's_depth_eV": 0.004, "optical_mass_percent": 0}}, "band_at_the_fermi_surface": {"slope_over_the_undoped_band's": 0.98, "at_each_pair_of_k_points": [0.98, 0.99, 0.98, 0.97], "with_only_the_seven_nearest_put_down_to_the_array": 0.95, "with_the_array's_own_slowing": 0.92, "weight_kept_percent": 90, "on_the_dopant_percent": 5.3, "mostly_in_its_shell": "p", "on_the_replaced_atom_when_undoped_percent": 1.6}, "scattering_potential_for_holes_eV_ang3": 3.0}, "TASK, a meta-GGA made for band gaps": {"k_mesh": "6×6×6, shifted off Γ", "spin": "It was run without spin.", "outcome": "Each dopant gives 1 free hole to the host's valence band, or 2.8×10²¹ cm⁻³.", "undoped_gap_eV": 4.302, "gap_change_eV": -0.119, "conduction_edge": {"shift_eV": 0.129, "weight_kept_percent": 98, "on_the_dopant_percent": 0.8}, "valence_edge": {"shift_eV": 0.248, "weight_kept_percent": 96, "on_the_dopant_percent": 3.7}, "free_holes": {"with_the_dopant": {"fermi_level_below_the_valence_edge_eV": 0.566, "fermi_level_below_the_conduction_edge_eV": 4.749, "optical_mass_in_electron_masses": 0.471, "unscreened_plasma_energy_eV": 2.85}, "undoped_in_a_uniform_background": {"gap_change_eV": 0.026, "fermi_level_below_the_valence_edge_eV": 0.597, "optical_mass_in_electron_masses": 0.463, "unscreened_plasma_energy_eV": 2.87}, "undoped_with_rigid_bands": {"fermi_level_below_the_valence_edge_eV": 0.597, "optical_mass_in_electron_masses": 0.462, "unscreened_plasma_energy_eV": 2.88, "states_at_the_fermi_level_per_eV_cm3": 7.3e+21}}, "band_at_the_fermi_surface": {"slope_over_the_undoped_band's": 0.98, "at_each_pair_of_k_points": [0.99, 0.99, 0.98, 0.98], "with_only_the_seven_nearest_put_down_to_the_array": 0.96, "with_the_array's_own_slowing": 0.93, "weight_kept_percent": 91, "on_the_dopant_percent": 4.8, "mostly_in_its_shell": "p", "on_the_replaced_atom_when_undoped_percent": 1.6}, "scattering_potential_for_holes_eV_ang3": 3.0}, "LAK, a meta-GGA made for gaps and bonding": {"k_mesh": "6×6×6, shifted off Γ", "spin": "It was run without spin.", "outcome": "Each dopant gives 1 free hole to the host's valence band, or 2.8×10²¹ cm⁻³.", "undoped_gap_eV": 4.748, "gap_change_eV": -0.132, "conduction_edge": {"shift_eV": 0.127, "weight_kept_percent": 98, "on_the_dopant_percent": 0.8}, "valence_edge": {"shift_eV": 0.259, "weight_kept_percent": 95, "on_the_dopant_percent": 4.2}, "free_holes": {"with_the_dopant": {"fermi_level_below_the_valence_edge_eV": 0.506, "fermi_level_below_the_conduction_edge_eV": 5.122, "optical_mass_in_electron_masses": 0.522, "unscreened_plasma_energy_eV": 2.71}, "undoped_in_a_uniform_background": {"gap_change_eV": 0.027, "fermi_level_below_the_valence_edge_eV": 0.54, "optical_mass_in_electron_masses": 0.511, "unscreened_plasma_energy_eV": 2.73}, "undoped_with_rigid_bands": {"fermi_level_below_the_valence_edge_eV": 0.54, "optical_mass_in_electron_masses": 0.511, "unscreened_plasma_energy_eV": 2.74, "states_at_the_fermi_level_per_eV_cm3": 8.1e+21}}, "band_at_the_fermi_surface": {"slope_over_the_undoped_band's": 0.98, "at_each_pair_of_k_points": [0.98, 0.99, 0.97, 0.97], "with_only_the_seven_nearest_put_down_to_the_array": 0.95, "with_the_array's_own_slowing": 0.91, "weight_kept_percent": 90, "on_the_dopant_percent": 5.5, "mostly_in_its_shell": "p", "on_the_replaced_atom_when_undoped_percent": 1.6}, "scattering_potential_for_holes_eV_ang3": 3.0}, "agreement": "The methods agree on the number of free carriers. At the undoped lattice the gap narrows in HSE06, r²SCAN, TASK and LAK. Against the rigid bands', the optical mass changes by no more than 8% in HSE06, r²SCAN, TASK and LAK."}, "run_times": ["PBEsol relaxation of a doped cell in VASP, 6 runs (64 atoms): 80 to 314 s each on 8 vCPUs (AMD EPYC, Intel Xeon).", "r²SCAN relaxation of a doped cell in VASP (64 atoms): 291 s on 8 vCPUs (AMD EPYC).", "r²SCAN relaxation of a doped cell in VASP (64 atoms): 1,160 s on 32 vCPUs (AMD EPYC).", "r²SCAN bands of the doped cell in VASP (64 atoms): 352 s on 16 vCPUs (AMD EPYC).", "r²SCAN stress of the doped cell in VASP (64 atoms): 328 s on 8 vCPUs (AMD EPYC).", "r²SCAN stress of the undoped cell in VASP (64 atoms): 388 s on 8 vCPUs (AMD EPYC).", "r²SCAN bands of the undoped cell in VASP (64 atoms): 237 s on 16 vCPUs (AMD EPYC).", "r²SCAN bands of the undoped cell with carriers in a uniform background in VASP (64 atoms): 231 s on 16 vCPUs (AMD EPYC).", "TASK bands of the doped cell in VASP (64 atoms): 371 s on 16 vCPUs (AMD EPYC).", "TASK bands of the undoped cell in VASP (64 atoms): 213 s on 16 vCPUs (AMD EPYC).", "TASK bands of the undoped cell with carriers in a uniform background in VASP (64 atoms): 199 s on 16 vCPUs (AMD EPYC).", "LAK bands of the doped cell in VASP (64 atoms): 220 s on 16 vCPUs (AMD EPYC).", "LAK bands of the undoped cell in VASP (64 atoms): 275 s on 16 vCPUs (AMD EPYC).", "LAK bands of the undoped cell with carriers in a uniform background in VASP (64 atoms): 172 s on 16 vCPUs (AMD EPYC).", "HSE06 bands of the doped cell in VASP (64 atoms): 2,132 s on 32 vCPUs (AMD EPYC).", "HSE06 bands of the undoped cell in VASP (64 atoms): 1,374 s on 32 vCPUs (AMD EPYC).", "HSE06 bands of the undoped cell with carriers in a uniform background in VASP (64 atoms): 2,108 s on 32 vCPUs (AMD EPYC)."]}